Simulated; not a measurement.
{"formula": "Ag4P2S7", "space_group": "C2/c", "property": "point defect", "of": {"defect": "S vacancy", "site": ["S", "8f", 0.0047, 0.3654, 0.5993]}, "method": {"name": "DD-RSH-CAM supercell at one k-point, with the atoms held where r²SCAN left them after a search in PBEsol, and corrected for its size", "program": "VASP 6.6.1, with our DFT code for the band gap and the permittivities, and pydefect 0.10.1 for the correction", "known_error": "Seven anion vacancies' levels were 0.2 eV from measured ones on average."}, "notes": ["Charges from +2 to 0 were calculated, in a supercell of 78 atoms whose images lie 10.9 Å apart. There, at one mean-value k-point, away from Γ, VASP relaxed six defect structures with PBEsol, and then, with r²SCAN, the best at each charge that the defect held. A relaxation stops, often at its first step in the second functional, once it is predicted to gain under 4 meV more in the first or 8 meV in the second, and that gain is counted. One that runs out of steps may have up to 50 meV left. The size correction (after Kumagai and Oba) uses a static permittivity of 8.6 to 11.7 by axis. Of three sites it is on the one that is lowest at a charge of +2, by 0.10 and 0.24 eV in PBEsol. Its other charges were started only there, and on another site its levels may differ. Of the four sites that S has, only three were calculated.", "The remaining notes are on the crystal's structure and ground state.", "r²SCAN puts Cu's and Ag's filled d levels too high, so such a compound's gap is typically 0.6 to 1.1 eV too narrow, and can close."], "caution": "Some of these results are doubtful; see the notes after them.", "values": {"host_band_gap_eV": 3.4, "stable_charges": [0], "further_charges_may_be_stable": true, "transition_levels": []}, "structure": {"cell": {"a": 10.881, "b": 6.547, "c": 16.333, "beta": 106.73}, "sites": [["Ag", "8f", 0.0394, 0.2153, 0.0538], ["Ag", "8f", 0.2421, 0.2084, 0.662], ["P", "8f", 0.1088, 0.1779, 0.8567], ["S", "4e", 0, -0.0024, 0.25], ["S", "8f", 0.0047, 0.3654, 0.5993], ["S", "8f", 0.1731, 0.064, 0.4359], ["S", "8f", 0.2439, 0.1786, 0.1766]], "relaxed_in": "r²SCAN", "starting_structure": "a measured one from the Crystallography Open Database"}, "ground_state": {"method": "r²SCAN", "program": "our DFT code", "energy_above_hull_meV_per_atom": 0, "magnetic_order": "none"}, "notes_on_the_results": {"notes": ["VASP then ran DD-RSH-CAM on one of the defect's structures and on the perfect cell, with the atoms held. Those are the states that were stable in r²SCAN or might become so, and the hybrid hasn't tested any other charge. The valence-band top is the perfect cell's highest level, moved by r²SCAN's step from its k-point to the true top, and the gap of 3.4 eV is DD-RSH-CAM's by our DFT code. DD-RSH-CAM's share of exact exchange falls from 100% at short range to 16% at long range, which is the inverse of the crystal's electronic permittivity, and is half way between at 0.4 Å.", "The defect seems to be neutral at every Fermi level, with no level found in the gap. No positive state was found to be stable in the gap. No negative state was found to be stable in the gap.", "Counting from the valence-band top, the study from r²SCAN's energies, in HSE06's gap of 2.9 eV, has no level in the gap.", "At a charge of 0, its nearest P (at first 2.01 Å away) moves about 0.35 Å inwards.", "No run was made at a negative charge, since the search stops where PBEsol shows no level of the defect's own for more electrons, so such a state isn't ruled out.", "The study in r²SCAN has these doubts, which the hybrid hasn't tested. A separate search, for the crystal's doping limits, found this defect lower, with a formation energy at the valence-band top of 2.66 eV at a charge of −1 and 4.58 eV at −2, though perhaps on another site. So a stable charge or a level may be missing or wrong here."]}, "run_times": {"this_property": ["Our DFT code, r²SCAN DFPT permittivity and Born charges with their ground state (26 atoms, 32 k-points, further k-points of its own for the field's response): 53 s on 16 vCPUs (AMD EPYC).", "Our DFT code, RPA@r²SCAN dielectric matrix at one q-point with its ground state (26 atoms, 3 k-points, 2,324 empty bands, 100 eV screening cutoff): 3.2 min on 16 vCPUs (AMD EPYC).", "Our DFT code, DD-RSH-CAM single point (26 atoms, 15 k-points): 3.1 min on 16 vCPUs (AMD EPYC).", "Our DFT code, DD-RSH-CAM's screened stand-in single point with band energies (26 atoms, 15 k-points, bands at 2 k-points): 4.2 min on 16 vCPUs (AMD EPYC).", "Our DFT code, r²SCAN single point (26 atoms, 15 k-points): 15 s on 4 vCPUs (AMD EPYC).", "Our DFT code, HSE06 single point with band energies (26 atoms, 15 k-points, bands at 2 k-points): 4.5 min on 16 vCPUs (AMD EPYC).", "Our DFT code, r²SCAN single point with band energies (26 atoms, 36 k-points, bands at 4 k-points): 11 s on 16 vCPUs (AMD EPYC).", "Our DFT code, r²SCAN DFPT Γ-point phonons, permittivity and Born charges with their ground state (26 atoms, 32 k-points, further k-points of its own for the field's response): 2.5 min on 16 vCPUs (AMD EPYC).", "pydefect, finite-size charge corrections, 5 runs: 3 s each on 4 vCPUs, summing to 15 s.", "Its runs, timed or not, include those on the perfect crystal, and the semilocal search for the defect's structures."]}}